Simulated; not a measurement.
{"formula": "BaAg2TiF8", "space_group": "P2/m", "property": "spin–orbit splittings at the band edges", "method": {"name": "r²SCAN with spin–orbit coupling", "program": "dft", "known_error": "In our tests on 11 semiconductors with no atom heavier than tellurium, r²SCAN's split-off energies were typically 5% under the measured ones (in Carrier and Wei, arXiv:cond-mat/0403409), while its gaps are usually too narrow, and its spin splittings have had only one test against measurement (Sakano et al., arXiv:1205.3005)."}, "notes": ["The bands, and so the gap, were made self-consistent with spin–orbit coupling, with no atom moved.", "The crystal has an inversion, which with time reversal keeps every level twofold, so no band's spins are split.", "Coordinates of k are in the reciprocal axes of the conventional cell.", "The remaining notes are on the crystal's structure and ground state.", "r²SCAN puts Cu's and Ag's filled d levels too high, so such a compound's gap is typically 1 to 2 eV too narrow, and can close."], "values": {"r²SCAN_gap_without_the_coupling_eV": 2.18, "r²SCAN_gap_with_the_coupling_eV": 2.13, "valence_top_at": "zone-boundary point k = (0.5, 0, 0)", "conduction_bottom_at": "zone-boundary point k = (0.5, 0, −0.5)", "valence_spin_splitting_meV": 0, "valence_spin_splitting_coefficient_α_eV_Å": 0, "conduction_spin_splitting_meV": 0, "conduction_spin_splitting_coefficient_α_eV_Å": 0}, "structure": {"cell": {"a": 4.525, "b": 7.607, "c": 5.509, "beta": 96.06}, "sites": [["Ag", "2i", 0, 0.2541, 0], ["Ba", "1g", 0.5, 0, 0.5], ["Ti", "1h", 0.5, 0.5, 0.5], ["F", "2m", 0.0209, 0, 0.7538], ["F", "2n", 0.1547, 0.5, 0.2824], ["F", "4o", 0.3648, 0.3182, 0.6931]], "relaxed_in": "r²SCAN", "starting_structure": "a calculated one from the Alexandria database"}, "ground_state": {"method": "r²SCAN", "program": "dft", "energy_above_hull_meV_per_atom": 79, "magnetic_order": "none"}, "notes_on_the_results": {"notes": ["Without the coupling, the conduction edge at the zone-boundary point k = (0.5, 0, −0.5) has three levels within 249 meV. With it, the second pair of levels there lies 231 meV higher than the first, and the third 256 meV higher. The closest fit to one threefold level has a split-off energy of 30 meV. That doesn't count as a value, since unrelated levels can fit so small an energy by chance.", "Without the coupling, the valence edge isn't a threefold level that lies clear of the other bands, so it gets no split-off energy."]}, "run_times": {"this_property": ["r²SCAN+SOC single point with band energies (12 atoms, 48 k-points, with a search for the band edges over many further k-points): 11 s on 16 vCPUs (AMD EPYC)."]}}